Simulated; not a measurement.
{"material": "Ge₀.₉₀₆₂₅Sn₀.₀₉₃₇₅/Si₀.₂₁₈₇₅Ge₀.₇₈₁₂₅ on Ge(001)", "family": "junctions of silicon, germanium and tin", "design": {"substrate": "Ge", "face": "001", "first": "Ge0.90625Sn0.09375", "second": "Si0.21875Ge0.78125"}, "junction": "Ge₀.₉₀₆₂₅Sn₀.₀₉₃₇₅/Si₀.₂₁₈₇₅Ge₀.₇₈₁₂₅ on Ge(001)", "substrate": "Ge", "face": "001", "method": "VASP. Each layer is strained to the substrate's lattice and relaxed in r²SCAN+rVV10. Its band edges are HSE06's, plus the shift that spin–orbit coupling gives the valence edge in r²SCAN. A superlattice of the two, relaxed in r²SCAN, lines them up. An alloy's conduction edge is the centre of its lowest unfolded valley. Its valence edge comes from the centre of its cell's three top levels, split again by the standard three-band formula, with its parents' calculated splitting under this strain and the cell's own strength of spin–orbit coupling.", "check_against_measurements": {"summary": "Against 19 measured junctions on (001), the barrier for holes missed by 0.10 eV on average, which passed narrowly. Most were measured by only one laboratory each, 17 have pure silicon as one side, and only three differ in tin, by up to 10%. The four barriers for electrons all join silicon to alloys with at most 35% germanium, so those in germanium-rich or tin alloys are unchecked, as are junctions of germanium with its tin alloys, the (110) face and the gaps.", "properties": {"barrier for holes": {"bar": "met", "least_change_taken_as_resolved": "0.2 eV"}, "barrier for electrons": {"bar": "missed, with only four measured junctions against the six needed, though those were 0.05 eV off on average", "least_change_taken_as_resolved": "0.2 eV"}}}, "limits": "The atoms are at rest and the interfaces abrupt. Each layer is taken as coherent and uniform, whether or not it could be grown so. This method's gaps are mostly too small, by up to about 0.3 eV in cubic III–V compounds, 0.5 in cubic II–VI ones and 0.9 in ZnO, so it can close a narrow gap that is really open. Against the centre of the top levels in cells of 256 atoms, in r²SCAN without spin–orbit coupling, an alloy's valence edge was mostly within 0.04 eV, but up to 0.12 too low in alloys of very unlike anions, whose highest, partly localised level lay up to 0.18 above it. The small cell also mixes the valleys, so the conduction edge can lie 0.3 eV above the cell's lowest level, and is then uncertain by about 0.1.", "definition": "A barrier is the step in energy that a carrier meets in passing from the first layer into the second, as the mean of the superlattice's two interfaces. For electrons it is the second layer's conduction edge less the first's, and for holes the first layer's valence edge less the second's.", "barriers_eV": {"HSE06": {"electrons": 0.02, "holes": 0.271}, "HSE06 with spin–orbit coupling": {"electrons": 0.02, "holes": 0.333}}, "alignment_as_calculated": "of type I, with both carriers in the first layer, though its smaller barrier is near enough to zero for the method's error to change the type", "first_layer": {"material": "Ge0.90625Sn0.09375", "cell": "one special quasirandom structure of 32 atoms", "unstrained_a_by_Vegards_law_A": 5.733, "mean_strain_in_plane_percent": -1.45, "strain_along_growth_axis_percent": 1.27, "mean_tensile_stress_in_plane_GPa": -2.1, "mean_bond_lengths_A": {"Ge–Ge": 2.448, "Ge–Sn": 2.568, "Sn–Sn": 2.7}, "band_gap_eV": {"HSE06": 0.573, "HSE06 with spin–orbit coupling": 0.459}, "HSE06_valleys_above_conduction_edge_eV": {"L": [0.03, 0.0, 0.01, 0.01], "Γ": [0.01], "Δ": [0.21, 0.21, 0.43], "X": [0.38, 0.34, 0.55]}, "splitting_of_top_two_valence_bands_from_its_parents_under_this_strain_eV": 0.112, "small_cells_own_highest_level_above_the_valence_edge_eV": 0.022, "structure_before_relaxing": {"cell_A": [[7.99, 0.0, 0.0], [0.0, 7.99, 0.0], [0.0, 0.0, 11.624]], "symbols": ["Ge", "Ge", "Ge", "Ge", "Ge", "Ge", "Ge", "Ge", "Ge", "Ge", "Ge", "Ge", "Ge", "Ge", "Ge", "Ge", "Ge", "Ge", "Ge", "Ge", "Ge", "Ge", "Sn", "Ge", "Ge", "Ge", "Ge", "Ge", "Ge", "Sn", "Ge", "Sn"], "positions_A": [[0.0, 0.0, 0.727], [1.998, 0.0, 2.18], [1.998, 1.998, 3.633], [0.0, 1.998, 5.086], [0.0, 0.0, 6.539], [1.998, 0.0, 7.992], [1.998, 1.998, 9.445], [0.0, 1.998, 10.898], [0.0, 3.995, 0.727], [1.998, 3.995, 2.18], [1.998, 5.993, 3.633], [0.0, 5.993, 5.086], [0.0, 3.995, 6.539], [1.998, 3.995, 7.992], [1.998, 5.993, 9.445], [0.0, 5.993, 10.898], [3.995, 0.0, 0.727], [5.993, 0.0, 2.18], [5.993, 1.998, 3.633], [3.995, 1.998, 5.086], [3.995, 0.0, 6.539], [5.993, 0.0, 7.992], [5.993, 1.998, 9.445], [3.995, 1.998, 10.898], [3.995, 3.995, 0.727], [5.993, 3.995, 2.18], [5.993, 5.993, 3.633], [3.995, 5.993, 5.086], [3.995, 3.995, 6.539], [5.993, 3.995, 7.992], [5.993, 5.993, 9.445], [3.995, 5.993, 10.898]]}, "structure_after_relaxing": {"cell_A": [[7.99, 0.0, 0.0], [0.0, 7.99, 0.0], [0.0, 0.0, 11.611]], "symbols": ["Ge", "Ge", "Ge", "Ge", "Ge", "Ge", "Ge", "Ge", "Ge", "Ge", "Ge", "Ge", "Ge", "Ge", "Ge", "Ge", "Ge", "Ge", "Ge", "Ge", "Ge", "Ge", "Sn", "Ge", "Ge", "Ge", "Ge", "Ge", "Ge", "Sn", "Ge", "Sn"], "positions_A": [[0.034, -0.014, 0.767], [1.982, -0.003, 2.222], [1.981, 1.98, 3.624], [0.018, 1.978, 5.052], [0.019, 0.001, 6.487], [1.981, 0.016, 7.964], [1.992, 1.996, 9.448], [0.098, 1.989, 10.991], [0.018, 4.016, 0.749], [1.982, 3.998, 2.224], [1.996, 6.009, 3.609], [0.031, 6.006, 5.037], [0.1, 3.988, 6.407], [1.977, 3.974, 7.952], [1.918, 5.988, 9.347], [0.026, 6.012, 10.893], [3.966, 0.062, 0.85], [6.01, 0.014, 2.203], [6.01, 1.996, 3.65], [3.977, 1.978, 5.053], [3.978, -0.017, 6.511], [6.011, -0.051, 7.885], [5.983, 1.92, 9.528], [3.885, 1.984, 11.004], [3.98, 3.933, 0.831], [6.01, 3.98, 2.203], [5.993, 5.992, 3.631], [3.962, 6.007, 5.036], [3.887, 4.004, 6.428], [6.003, 4.058, 7.879], [6.089, 6.085, 9.421], [3.986, 6.006, 10.897]]}}, "second_layer": {"material": "Si0.21875Ge0.78125", "cell": "one special quasirandom structure of 32 atoms", "unstrained_a_by_Vegards_law_A": 5.602, "mean_strain_in_plane_percent": 0.86, "strain_along_growth_axis_percent": -0.77, "mean_tensile_stress_in_plane_GPa": 1.4, "mean_bond_lengths_A": {"Ge–Ge": 2.451, "Si–Ge": 2.41, "Si–Si": 2.38}, "band_gap_eV": {"HSE06": 0.864, "HSE06 with spin–orbit coupling": 0.813}, "HSE06_valleys_above_conduction_edge_eV": {"Δ": [0.16, 0.16, 0.0], "L": [0.11, 0.1, 0.1, 0.08], "X": [0.28, 0.3, 0.12], "Γ": [0.53]}, "splitting_of_top_two_valence_bands_from_its_parents_under_this_strain_eV": 0.085, "small_cells_own_highest_level_above_the_valence_edge_eV": 0.002, "structure_before_relaxing": {"cell_A": [[7.99, 0.0, 0.0], [0.0, 7.99, 0.0], [0.0, 0.0, 11.114]], "symbols": ["Ge", "Si", "Ge", "Si", "Ge", "Si", "Ge", "Si", "Ge", "Ge", "Si", "Ge", "Ge", "Ge", "Ge", "Ge", "Si", "Si", "Ge", "Ge", "Ge", "Ge", "Ge", "Ge", "Ge", "Ge", "Ge", "Ge", "Ge", "Ge", "Ge", "Ge"], "positions_A": [[0.0, 0.0, 0.695], [1.998, 0.0, 2.084], [1.998, 1.998, 3.473], [0.0, 1.998, 4.863], [0.0, 0.0, 6.252], [1.998, 0.0, 7.641], [1.998, 1.998, 9.031], [0.0, 1.998, 10.42], [0.0, 3.995, 0.695], [1.998, 3.995, 2.084], [1.998, 5.993, 3.473], [0.0, 5.993, 4.863], [0.0, 3.995, 6.252], [1.998, 3.995, 7.641], [1.998, 5.993, 9.031], [0.0, 5.993, 10.42], [3.995, 0.0, 0.695], [5.993, 0.0, 2.084], [5.993, 1.998, 3.473], [3.995, 1.998, 4.863], [3.995, 0.0, 6.252], [5.993, 0.0, 7.641], [5.993, 1.998, 9.031], [3.995, 1.998, 10.42], [3.995, 3.995, 0.695], [5.993, 3.995, 2.084], [5.993, 5.993, 3.473], [3.995, 5.993, 4.863], [3.995, 3.995, 6.252], [5.993, 3.995, 7.641], [5.993, 5.993, 9.031], [3.995, 5.993, 10.42]]}, "structure_after_relaxing": {"cell_A": [[7.99, 0.0, 0.0], [0.0, 7.99, 0.0], [0.0, 0.0, 11.118]], "symbols": ["Ge", "Si", "Ge", "Si", "Ge", "Si", "Ge", "Si", "Ge", "Ge", "Si", "Ge", "Ge", "Ge", "Ge", "Ge", "Si", "Si", "Ge", "Ge", "Ge", "Ge", "Ge", "Ge", "Ge", "Ge", "Ge", "Ge", "Ge", "Ge", "Ge", "Ge"], "positions_A": [[0.004, 0.022, 0.723], [2.015, -0.017, 2.085], [1.975, 1.966, 3.469], [0.005, 1.981, 4.851], [0.032, 0.024, 6.248], [1.989, 0.009, 7.644], [1.974, 1.962, 9.047], [0.008, 1.984, 10.436], [0.01, 3.972, 0.671], [1.989, 4.015, 2.107], [1.997, 6.024, 3.442], [0.03, 6.011, 4.829], [0.005, 3.972, 6.211], [1.993, 3.986, 7.649], [1.997, 6.027, 9.016], [0.004, 6.005, 10.428], [3.992, 0.001, 0.75], [5.975, 0.007, 2.064], [6.016, 1.96, 3.475], [3.991, 1.986, 4.859], [3.964, 0.002, 6.278], [6.002, 0.005, 7.638], [6.016, 1.989, 9.069], [3.986, 1.959, 10.459], [3.986, 3.994, 0.701], [6.002, 3.986, 2.084], [5.993, 6.027, 3.445], [3.964, 6.007, 4.836], [3.99, 3.995, 6.241], [5.997, 3.99, 7.643], [5.993, 6.001, 9.039], [3.991, 6.031, 10.451]]}}, "superlattice_before_relaxing": {"cell_A": [[7.99, 0.0, 0.0], [0.0, 7.99, 0.0], [0.0, 0.0, 34.094]], "symbols": ["Ge", "Ge", "Ge", "Ge", "Ge", "Ge", "Ge", "Ge", "Ge", "Ge", "Ge", "Ge", "Ge", "Ge", "Ge", "Ge", "Ge", "Ge", "Ge", "Ge", "Ge", "Ge", "Sn", "Ge", "Ge", "Ge", "Ge", "Ge", "Ge", "Sn", "Ge", "Sn", "Ge", "Ge", "Ge", "Ge", "Ge", "Ge", "Ge", "Ge", "Ge", "Ge", "Ge", "Ge", "Ge", "Ge", "Ge", "Ge", "Ge", "Si", "Ge", "Si", "Ge", "Si", "Ge", "Si", "Ge", "Ge", "Si", "Ge", "Ge", "Ge", "Ge", "Ge", "Si", "Si", "Ge", "Ge", "Ge", "Ge", "Ge", "Ge", "Ge", "Ge", "Ge", "Ge", "Ge", "Ge", "Ge", "Ge", "Ge", "Si", "Ge", "Si", "Ge", "Ge", "Si", "Ge", "Si", "Si", "Ge", "Ge", "Ge", "Ge", "Ge", "Ge"], "positions_A": [[0.034, 7.976, 0.767], [1.982, 7.987, 2.222], [1.981, 1.98, 3.624], [0.018, 1.978, 5.052], [0.019, 0.001, 6.487], [1.981, 0.016, 7.964], [1.992, 1.996, 9.448], [0.098, 1.989, 10.991], [0.018, 4.016, 0.749], [1.982, 3.998, 2.224], [1.996, 6.009, 3.609], [0.031, 6.006, 5.037], [0.1, 3.988, 6.407], [1.977, 3.974, 7.952], [1.918, 5.988, 9.347], [0.026, 6.012, 10.893], [3.966, 0.062, 0.85], [6.01, 0.014, 2.203], [6.01, 1.996, 3.65], [3.977, 1.978, 5.053], [3.978, 7.974, 6.511], [6.011, 7.939, 7.885], [5.983, 1.92, 9.528], [3.885, 1.984, 11.004], [3.98, 3.933, 0.831], [6.01, 3.98, 2.203], [5.993, 5.992, 3.631], [3.962, 6.007, 5.036], [3.887, 4.004, 6.428], [6.003, 4.058, 7.879], [6.089, 6.085, 9.421], [3.986, 6.006, 10.897], [0.034, 7.976, 12.378], [1.982, 7.987, 13.833], [1.981, 1.98, 15.235], [0.018, 1.978, 16.663], [0.018, 4.016, 12.36], [1.982, 3.998, 13.836], [1.996, 6.009, 15.22], [0.031, 6.006, 16.648], [3.966, 0.062, 12.461], [6.01, 0.014, 13.814], [6.01, 1.996, 15.261], [3.977, 1.978, 16.664], [3.98, 3.933, 12.442], [6.01, 3.98, 13.815], [5.993, 5.992, 15.242], [3.962, 6.007, 16.647], [0.004, 0.022, 18.14], [2.015, 7.973, 19.502], [1.975, 1.966, 20.885], [0.005, 1.981, 22.268], [0.032, 0.024, 23.664], [1.989, 0.009, 25.061], [1.974, 1.962, 26.463], [0.008, 1.984, 27.853], [0.01, 3.972, 18.088], [1.989, 4.015, 19.524], [1.997, 6.024, 20.859], [0.03, 6.011, 22.246], [0.005, 3.972, 23.628], [1.993, 3.986, 25.066], [1.997, 6.027, 26.433], [0.004, 6.005, 27.844], [3.992, 0.001, 18.166], [5.975, 0.007, 19.481], [6.016, 1.96, 20.892], [3.991, 1.986, 22.275], [3.964, 0.002, 23.695], [6.002, 0.005, 25.055], [6.016, 1.989, 26.486], [3.986, 1.959, 27.875], [3.986, 3.994, 18.118], [6.002, 3.986, 19.501], [5.993, 6.027, 20.862], [3.964, 6.007, 22.253], [3.99, 3.995, 23.658], [5.997, 3.99, 25.06], [5.993, 6.001, 26.455], [3.991, 6.031, 27.868], [0.004, 0.022, 29.258], [2.015, 7.973, 30.62], [1.975, 1.966, 32.003], [0.005, 1.981, 33.386], [0.01, 3.972, 29.206], [1.989, 4.015, 30.642], [1.997, 6.024, 31.976], [0.03, 6.011, 33.364], [3.992, 0.001, 29.284], [5.975, 0.007, 30.599], [6.016, 1.96, 32.01], [3.991, 1.986, 33.393], [3.986, 3.994, 29.236], [6.002, 3.986, 30.619], [5.993, 6.027, 31.98], [3.964, 6.007, 33.371]]}, "superlattice_after_relaxing": {"cell_A": [[7.99, 0.0, 0.0], [0.0, 7.99, 0.0], [0.0, 0.0, 34.094]], "symbols": ["Ge", "Ge", "Ge", "Ge", "Ge", "Ge", "Ge", "Ge", "Ge", "Ge", "Ge", "Ge", "Ge", "Ge", "Ge", "Ge", "Ge", "Ge", "Ge", "Ge", "Ge", "Ge", "Sn", "Ge", "Ge", "Ge", "Ge", "Ge", "Ge", "Sn", "Ge", "Sn", "Ge", "Ge", "Ge", "Ge", "Ge", "Ge", "Ge", "Ge", "Ge", "Ge", "Ge", "Ge", "Ge", "Ge", "Ge", "Ge", "Ge", "Si", "Ge", "Si", "Ge", "Si", "Ge", "Si", "Ge", "Ge", "Si", "Ge", "Ge", "Ge", "Ge", "Ge", "Si", "Si", "Ge", "Ge", "Ge", "Ge", "Ge", "Ge", "Ge", "Ge", "Ge", "Ge", "Ge", "Ge", "Ge", "Ge", "Ge", "Si", "Ge", "Si", "Ge", "Ge", "Si", "Ge", "Si", "Si", "Ge", "Ge", "Ge", "Ge", "Ge", "Ge"], "positions_A": [[-0.014, 8.017, 0.743], [1.997, 7.999, 2.133], [2.012, 1.972, 3.576], [0.021, 1.975, 4.991], [0.022, 0.009, 6.459], [1.978, 0.017, 7.952], [1.99, 1.997, 9.44], [0.104, 1.989, 10.995], [-0.0, 3.969, 0.726], [1.994, 3.984, 2.167], [1.988, 6.015, 3.543], [0.045, 6.006, 5.016], [0.104, 3.977, 6.375], [1.974, 3.97, 7.936], [1.915, 5.985, 9.335], [0.03, 6.011, 10.894], [4.009, -0.01, 0.756], [5.993, -0.01, 2.196], [5.982, 1.998, 3.61], [3.977, 1.977, 5.043], [3.975, 7.969, 6.495], [6.014, 7.941, 7.87], [5.982, 1.92, 9.528], [3.875, 1.98, 11.006], [3.997, 4.005, 0.755], [5.998, 4.001, 2.179], [6.001, 5.987, 3.632], [3.948, 6.007, 5.003], [3.883, 4.009, 6.41], [6.006, 4.056, 7.861], [6.092, 6.085, 9.413], [3.982, 6.006, 10.893], [0.048, 7.973, 12.387], [1.977, 7.98, 13.888], [1.976, 1.998, 15.277], [0.001, 1.991, 16.708], [0.022, 4.018, 12.373], [1.986, 4.007, 13.862], [2.004, 5.993, 15.297], [-0.02, 6.0, 16.665], [3.947, 0.059, 12.474], [6.011, 0.021, 13.796], [6.016, 1.985, 15.266], [3.995, 1.962, 16.681], [3.975, 3.931, 12.447], [6.005, 3.975, 13.821], [5.985, 6.006, 15.219], [4.014, 6.026, 16.699], [-0.002, -0.015, 18.121], [2.024, 7.964, 19.467], [1.974, 1.967, 20.852], [0.009, 1.98, 22.253], [0.035, 0.025, 23.659], [1.988, 0.011, 25.068], [1.971, 1.961, 26.478], [0.011, 1.982, 27.877], [-0.008, 4.009, 18.084], [1.999, 4.025, 19.488], [2.009, 6.026, 20.842], [0.033, 6.013, 22.228], [0.007, 3.973, 23.62], [1.991, 3.986, 25.073], [1.997, 6.03, 26.445], [0.007, 6.008, 27.868], [3.997, 0.004, 18.112], [5.967, 0.004, 19.457], [6.016, 1.956, 20.877], [3.987, 1.985, 22.262], [3.962, 0.008, 23.698], [6.004, 0.008, 25.061], [6.018, 1.989, 26.505], [3.983, 1.958, 27.898], [4.004, 3.989, 18.073], [5.991, 3.99, 19.497], [5.979, 6.033, 20.857], [3.961, 6.009, 22.259], [3.99, 3.992, 23.661], [6.001, 3.988, 25.066], [5.995, 6.002, 26.469], [3.989, 6.033, 27.89], [0.006, 0.024, 29.292], [2.017, 7.974, 30.666], [1.976, 1.964, 32.066], [-0.009, 1.985, 33.441], [0.016, 3.971, 29.233], [1.988, 4.014, 30.689], [1.994, 6.026, 32.029], [0.022, 6.007, 33.421], [3.99, 0.001, 29.318], [5.975, 0.007, 30.636], [6.017, 1.969, 32.042], [4.007, 1.993, 33.453], [3.981, 3.995, 29.264], [6.003, 3.986, 30.639], [5.997, 6.019, 32.012], [3.974, 5.998, 33.412]]}, "run_times": ["r²SCAN+rVV10 relaxation of a strained layer in VASP, 2 runs (32 atoms): 1,941 to 2,381 s each on 16 vCPUs (AMD EPYC).", "r²SCAN and HSE06 levels of a strained layer in VASP, 2 runs (32 atoms): 2,188 to 4,188 s each on 16 vCPUs (AMD EPYC).", "r²SCAN levels of a strained layer, without and with spin–orbit coupling, in VASP, 2 runs (32 atoms): 790 to 954 s each on 16 vCPUs (AMD EPYC).", "r²SCAN relaxation of the superlattice in VASP (96 atoms): 1,621 s on 60 vCPUs (AMD EPYC)."]}